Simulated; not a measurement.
{"formula": "AgBiPdF6", "space_group": "P4_2nm", "property": "Bader charges", "method": {"name": "r²SCAN, with Bader's analysis of the density", "program": "our DFT code", "known_error": "In our tests on over 100 crystals, our DFT code's and VASP's mean charges of an element differed by 0.01 e in the median, and by about 0.3 e at most, in perchlorates, where our DFT code's match a calculation with all the electrons."}, "notes": ["A Bader charge is not an oxidation state: in a salt it's usually smaller, and in an alloy it also counts how the atoms share the space.", "Our own script averages the atoms' charges, and gives any maximum of the density on a bond between two like atoms of a non-metal or metalloid to those atoms.", "The values leave out spin–orbit coupling.", "The remaining notes are on the crystal's structure and ground state.", "With spin–orbit coupling a gap in r²SCAN is usually too narrow, so it needn't be nearer the real one than the gap without.", "r²SCAN can choose the wrong magnetic order, or give one to a crystal that really has none."], "caution": "The crystal's structure or ground state is in some doubt; see the notes after the results.", "structure": {"cell": {"a": 5.253, "c": 10.773}, "sites": [["Ag", "2a", 0, 0, 0], ["Bi", "2a", 0, 0, 0.332], ["Pd", "2a", 0, 0, 0.666], ["F", "4c", 0.1822, 0.1822, 0.5055], ["F", "4c", 0.1962, 0.1962, 0.817], ["F", "4c", 0.207, 0.207, 0.1793]], "relaxed_in": "r²SCAN", "starting_structure": "a calculated one from the Alexandria database"}, "values": {"mean_charges_e": {"Ag": 0.82, "Bi": 2.26, "Pd": 1.33, "F": -0.73}, "mean_basin_volumes_Å3": {"Ag": 20.1, "Bi": 18.1, "Pd": 15.5, "F": 15.8}}, "ground_state": {"method": "r²SCAN", "program": "our DFT code", "energy_above_hull_meV_per_atom": 78, "magnetic_order": "antiferromagnetic"}, "notes_on_the_results": {"notes": ["The remaining notes are on the crystal's structure and ground state.", "The ground state's band edges weren't searched for again with spin–orbit coupling, so its gap with that may be too wide.", "Without a U, the gap in r²SCAN of a compound with moments on an open d shell can be several times too narrow."]}, "run_times": {"this_property": ["Our DFT code, r²SCAN single point with Bader charges (36 atoms, 64 k-points, spin-polarised): 48 s on 16 vCPUs (AMD EPYC)."]}}